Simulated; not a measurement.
{"material": "amorphous SiO₂/largely crystalline HfO₂ with an oxide layer of 75% Mg and 25% Ga", "family": "dipole layers between amorphous silica and largely crystalline hafnia", "design": {"dopant": "Ga", "codopant": "Mg", "share": 75}, "added_cations_1e14_per_cm2": {"Ga": 1.81, "Mg": 5.44}, "method": "Learned potentials made this structure. NEP89 quenched the two films, and PET-MAD relaxed them, and then, with every mass set to 25 u, melted the middle of the stack at 5000 K, held it at 3200 K for 4.5 ps, cooled it to 1400 K in 9 ps and then to 100 K, and relaxed it. r²SCAN at 500 eV (PAW, Γ point, dipole correction) then relaxed it for up to 12 steps, towards 0.12 eV/Å. Atoms tagged 0 stayed where the potentials put them, and those tagged 2 moved as one body. The undoped stacks' and crystalline oxides' values were calculated beforehand in the DFT code, with the same PAW files. A threshold shift is the vacuum step of a blank, which is the same stack with a layer of HfO₂, less this stack's.", "check_against_measurements": "This method missed its check: for six elements, differences between mean shifts were 0.32 V off, where 0.25 was allowed and predicting no change gives 0.44. That supports a large change's direction, and not its size. The other quantities are unchecked. No measured shift was compared for Ga.", "limits": "There is no silicon channel, gate metal or fixed charge, and the layer was put at the interface by hand. The potentials have no explicit long-range electrostatics. PET-MAD's energies favour large dipoles more than r²SCAN's do, so it probably exaggerates differences between layers. The slab's free faces can set its gap. The melt's height is fixed by an assumed volume for each oxide, which the added thickness mostly repeats.", "note": "This is one small glass. Its step scatters from glass to glass by 0.6 to 1.2 V, depending on the layer, so only the mean of many is a prediction. A state's shares are as the DFT code divides it among the atoms, and another division would give other shares.", "zero_of_the_shifts": "The blank only adds HfO₂ to HfO₂, which should shift nothing, yet its vacuum step lies 0.26 ± 0.05 V from that of the stack with no layer, for an unknown cause. So the zero of these shifts is unsure by about that much, and those from the blank were mostly more negative than the measured ones. This layer's mean shift is negative from the blank and positive from the stack with no layer, so the calculation doesn't show which way it moves a threshold.", "threshold_shift_of_all_cells_V": {"mean": -0.257, "standard_error": 0.077, "cells": 128, "mean_from_the_stack_with_no_layer": 0.007}, "r2SCAN": {"vacuum_step_hafnia_less_silica_eV": -1.426, "slab_gap_eV": 3.597, "highest_filled_state_shares": {"O": 0.94, "Si": 0.04, "Hf": 0.0, "Mg": 0.02, "Ga": 0.0}, "lowest_empty_state_shares": {"O": 0.39, "Si": 0.0, "Hf": 0.6, "Mg": 0.0, "Ga": 0.0}, "threshold_shift_V": -0.96, "largest_force_left_eV_per_angstrom": 0.075, "dopants": {"Ga": {"effective_coordination_number": 4.01, "oxygen_bond_angstrom": 1.87, "share_of_its_oxygens_on_Si": 0.38, "share_of_its_oxygens_on_Hf": 0.62}, "Mg": {"effective_coordination_number": 3.83, "oxygen_bond_angstrom": 1.985, "share_of_its_oxygens_on_Si": 0.61, "share_of_its_oxygens_on_Hf": 0.44}}, "Si_O_Si_bridges": 39, "oxygens_on_one_Si": 18, "O_O_bonds": 0}, "structure_from_the_learned_potentials": {"cell_angstrom": [10.5, 10.5, 28.0], "elements": "O Si Si Si O O O Si O O O Si Si O Si O Si Si Si O Si O O Si O O O Si Si O O O O O Si O O Si O O Si O O O O Si O O Si O O O O Si O Si O O O Si Si O O Si O O O O O O O O Hf O O Hf O O O O Hf O O Hf Hf O Hf O O O Hf O Hf O O O O O Hf O Hf O O O Hf O O Hf O O Hf Hf O O Hf O O O O Hf Hf O O O O Hf O Hf O O Hf O O O Hf O O O Hf O Hf O O Hf O Mg Mg O O Mg Ga Mg Mg O O O Ga O O O Mg", "tags": "11100011111001000110111001011001110001011000001100101011000001110010000121212211121221122211111221212111221211112122221122111122221211222222112111111111111111111", "positions_angstrom": [[1.722, 2.645, 10.147], [2.908, 3.427, 10.973], [6.671, 6.983, 9.021], [1.159, 3.825, 5.888], [6.919, 7.622, 5.904], [6.469, 1.469, 6.125], [9.78, 4.29, 9.829], [8.154, 4.401, 10.14], [0.484, 9.386, 12.83], [0.59, 6.768, 13.304], [4.713, 9.459, 11.196], [8.874, 3.632, 6.214], [10.361, 4.846, 8.389], [7.444, 0.648, 16.987], [3.841, 4.795, 5.692], [1.033, 4.197, 7.475], [7.846, 0.888, 6.803], [6.976, 1.456, 9.649], [4.172, 10.432, 9.978], [4.77, 3.497, 5.293], [7.342, 0.985, 12.539], [0.011, 0.698, 10.588], [7.283, 10.023, 13.209], [8.081, 8.376, 6.788], [1.217, 0.791, 8.125], [7.919, 4.605, 11.721], [1.856, 8.238, 7.306], [7.783, 8.566, 12.631], [1.341, 1.091, 9.781], [8.982, 2.022, 6.507], [10.392, 9.069, 8.758], [7.733, 0.775, 10.943], [5.712, 7.324, 10.266], [3.48, 2.579, 12.24], [2.26, 1.358, 7.022], [3.602, 4.779, 7.291], [3.718, 9.927, 8.515], [10.456, 8.216, 13.796], [2.317, 4.683, 5.1], [7.396, 3.009, 9.705], [3.331, 0.375, 15.716], [7.567, 8.204, 8.347], [1.594, 2.268, 5.873], [10.159, 4.002, 5.262], [4.715, 6.122, 5.37], [6.066, 3.047, 6.176], [2.436, 4.854, 11.535], [5.398, 1.015, 9.722], [0.318, 7.854, 7.781], [0.245, 6.421, 8.555], [2.676, 0.344, 10.58], [8.157, 9.908, 6.246], [3.239, 1.991, 15.183], [4.162, 3.597, 8.234], [8.339, 8.628, 11.176], [5.108, 7.919, 11.626], [7.372, 3.883, 5.652], [3.384, 2.216, 7.834], [7.768, 0.681, 8.388], [3.17, 9.232, 7.139], [5.41, 7.195, 6.38], [4.065, 3.772, 9.822], [7.552, 5.711, 9.416], [0.799, 5.431, 14.149], [5.585, 6.609, 7.895], [2.811, 0.039, 6.246], [4.518, 0.377, 16.84], [9.612, 7.793, 6.66], [8.996, 4.578, 7.536], [4.389, 8.449, 6.448], [5.712, 3.369, 7.748], [6.396, 7.616, 12.698], [4.277, 0.057, 22.472], [10.28, 1.982, 16.055], [5.75, 0.058, 21.087], [3.316, 0.012, 18.713], [2.985, 8.814, 22.844], [8.27, 7.056, 20.892], [4.616, 3.631, 17.422], [7.227, 8.87, 19.178], [1.286, 2.707, 14.952], [8.273, 3.557, 20.894], [8.825, 7.95, 13.709], [4.278, 3.558, 22.474], [6.862, 5.31, 21.378], [4.918, 6.328, 18.313], [8.477, 5.173, 16.218], [5.745, 7.058, 21.084], [0.178, 1.807, 22.895], [0.178, 8.809, 22.897], [4.792, 2.745, 13.832], [4.437, 8.91, 18.847], [8.332, 3.48, 18.86], [7.57, 3.451, 16.948], [0.319, 8.524, 15.325], [3.024, 0.058, 20.886], [5.425, 8.806, 22.9], [2.218, 7.117, 17.14], [9.529, 3.557, 22.475], [4.328, 1.713, 18.992], [1.611, 5.312, 21.373], [1.772, 1.701, 19.019], [7.964, 4.723, 14.398], [1.786, 3.639, 17.027], [1.615, 1.809, 21.371], [0.494, 7.061, 21.082], [10.031, 10.148, 17.887], [6.865, 1.808, 21.38], [0.016, 5.528, 15.591], [10.193, 7.109, 17.857], [5.751, 1.999, 17.349], [3.322, 7.277, 18.825], [5.749, 3.558, 21.087], [7.4, 6.683, 16.729], [1.614, 8.81, 21.37], [0.498, 0.059, 21.081], [0.176, 5.309, 22.897], [5.423, 5.309, 22.9], [0.233, 3.982, 13.626], [3.109, 3.377, 18.617], [9.527, 7.058, 22.474], [8.276, 0.052, 20.894], [9.502, 1.866, 18.914], [7.22, 5.226, 19.288], [2.119, 5.281, 19.175], [8.22, 0.111, 18.695], [3.022, 3.56, 20.89], [9.532, 0.055, 22.473], [8.236, 5.31, 22.848], [8.238, 1.81, 22.849], [6.713, 6.99, 18.523], [2.982, 5.314, 22.844], [3.405, 9.996, 14.418], [2.095, 0.049, 16.831], [6.863, 8.808, 21.377], [3.018, 7.067, 20.888], [0.497, 3.56, 21.082], [2.986, 1.811, 22.843], [4.274, 7.06, 22.472], [5.426, 1.808, 22.9], [0.713, 8.632, 17.256], [6.968, 1.86, 19.196], [8.236, 8.807, 22.85], [0.924, 5.519, 17.512], [9.683, 4.562, 17.894], [8.922, 3.692, 13.059], [6.774, 5.56, 13.075], [2.366, 5.075, 14.382], [1.189, 1.366, 13.577], [2.3, 10.322, 12.889], [3.433, 5.552, 12.879], [9.169, 9.785, 9.91], [10.239, 0.691, 12.532], [3.863, 7.235, 12.333], [6.044, 1.877, 12.572], [8.624, 1.722, 13.295], [0.372, 1.383, 17.771], [5.023, 4.704, 13.417], [6.056, 2.172, 15.266], [1.836, 8.911, 19.141], [8.109, 1.836, 15.584]]}, "structure_after_r2SCAN": {"cell_angstrom": [10.5, 10.5, 28.0], "elements": "O Si Si Si O O O Si O O O Si Si O Si O Si Si Si O Si O O Si O O O Si Si O O O O O Si O O Si O O Si O O O O Si O O Si O O O O Si O Si O O O Si Si O O Si O O O O O O O O Hf O O Hf O O O O Hf O O Hf Hf O Hf O O O Hf O Hf O O O O O Hf O Hf O O O Hf O O Hf O O Hf Hf O O Hf O O O O Hf Hf O O O O Hf O Hf O O Hf O O O Hf O O O Hf O Hf O O Hf O Mg Mg O O Mg Ga Mg Mg O O O Ga O O O Mg", "tags": "11100011111001000110111001011001110001011000001100101011000001110010000121212211121221122211111221212111221211112122221122111122221211222222112111111111111111111", "positions_angstrom": [[1.731, 2.747, 10.088], [2.9, 3.549, 10.916], [6.673, 6.999, 9.009], [1.159, 3.825, 5.888], [6.919, 7.622, 5.904], [6.469, 1.469, 6.125], [9.784, 4.298, 9.83], [8.147, 4.429, 10.068], [0.54, 9.582, 12.652], [0.67, 6.971, 13.077], [4.794, 9.56, 11.126], [8.874, 3.632, 6.214], [10.361, 4.846, 8.389], [7.63, 0.906, 16.775], [3.841, 4.795, 5.692], [1.033, 4.197, 7.475], [7.846, 0.888, 6.803], [6.992, 1.498, 9.615], [4.202, 10.51, 9.929], [4.77, 3.497, 5.293], [7.378, 1.129, 12.478], [0.022, 0.817, 10.527], [7.332, 10.188, 13.194], [8.081, 8.376, 6.788], [1.217, 0.791, 8.125], [7.866, 4.663, 11.629], [1.856, 8.238, 7.306], [7.82, 8.728, 12.619], [1.364, 1.184, 9.747], [8.982, 2.022, 6.507], [10.392, 9.069, 8.758], [7.778, 0.85, 10.902], [5.764, 7.327, 10.295], [3.464, 2.744, 12.205], [2.26, 1.358, 7.022], [3.602, 4.779, 7.291], [3.718, 9.927, 8.515], [10.557, 8.407, 13.628], [2.317, 4.683, 5.1], [7.414, 3.043, 9.622], [3.515, 0.616, 15.509], [7.567, 8.204, 8.347], [1.594, 2.268, 5.873], [10.159, 4.002, 5.262], [4.715, 6.122, 5.37], [6.066, 3.047, 6.176], [2.442, 5.004, 11.415], [5.412, 1.09, 9.651], [0.318, 7.854, 7.781], [0.245, 6.421, 8.555], [2.717, 0.457, 10.548], [8.157, 9.908, 6.246], [3.377, 2.228, 15.016], [4.162, 3.597, 8.234], [8.33, 8.738, 11.147], [5.166, 8.041, 11.601], [7.372, 3.883, 5.652], [3.384, 2.216, 7.834], [7.768, 0.681, 8.388], [3.17, 9.232, 7.139], [5.41, 7.195, 6.38], [4.096, 3.821, 9.808], [7.583, 5.738, 9.337], [0.852, 5.64, 13.933], [5.585, 6.609, 7.895], [2.811, 0.039, 6.246], [4.723, 0.631, 16.604], [9.612, 7.793, 6.66], [8.996, 4.578, 7.536], [4.389, 8.449, 6.448], [5.712, 3.369, 7.748], [6.432, 7.784, 12.703], [4.529, 0.354, 22.226], [10.44, 2.253, 15.855], [6.001, 0.355, 20.841], [3.557, 0.27, 18.48], [3.236, 9.112, 22.598], [8.521, 7.354, 20.647], [4.782, 3.893, 17.127], [7.446, 9.171, 18.95], [1.438, 2.961, 14.736], [8.525, 3.854, 20.648], [8.922, 8.151, 13.66], [4.529, 3.855, 22.229], [7.113, 5.608, 21.133], [5.083, 6.519, 18.134], [8.592, 5.476, 16.039], [5.996, 7.356, 20.839], [0.43, 2.104, 22.649], [0.43, 9.106, 22.652], [4.896, 2.932, 13.681], [4.671, 9.149, 18.572], [8.538, 3.769, 18.627], [7.729, 3.717, 16.739], [0.519, 8.742, 15.12], [3.276, 0.356, 20.64], [5.677, 9.104, 22.654], [2.411, 7.384, 16.886], [9.781, 3.854, 22.229], [4.545, 1.997, 18.744], [1.863, 5.609, 21.127], [2.0, 1.972, 18.785], [8.077, 4.979, 14.241], [1.942, 3.891, 16.814], [1.866, 2.107, 21.126], [0.745, 7.358, 20.836], [10.245, 10.433, 17.664], [7.116, 2.105, 21.134], [0.105, 5.808, 15.376], [10.406, 7.392, 17.663], [5.952, 2.275, 17.133], [3.515, 7.53, 18.571], [6.001, 3.856, 20.842], [7.539, 7.005, 16.533], [1.865, 9.107, 21.125], [0.75, 0.357, 20.836], [0.428, 5.606, 22.652], [5.674, 5.606, 22.655], [0.286, 4.187, 13.436], [3.317, 3.664, 18.364], [9.779, 7.356, 22.229], [8.527, 0.349, 20.648], [9.718, 2.163, 18.692], [7.441, 5.54, 19.037], [2.312, 5.57, 18.925], [8.442, 0.398, 18.47], [3.274, 3.857, 20.645], [9.784, 0.353, 22.228], [8.487, 5.608, 22.602], [8.49, 2.107, 22.604], [6.849, 7.3, 18.32], [3.234, 5.611, 22.598], [3.58, 10.258, 14.194], [2.296, 0.286, 16.622], [7.114, 9.106, 21.132], [3.269, 7.365, 20.643], [0.748, 3.858, 20.836], [3.237, 2.108, 22.598], [4.526, 7.357, 22.227], [5.678, 2.105, 22.655], [0.922, 8.905, 17.045], [7.184, 2.147, 18.967], [8.487, 9.105, 22.605], [1.103, 5.798, 17.262], [9.861, 4.853, 17.654], [8.976, 3.869, 12.928], [6.821, 5.726, 12.949], [2.405, 5.231, 14.224], [1.266, 1.561, 13.437], [2.366, 10.529, 12.738], [3.482, 5.7, 12.733], [9.214, 9.869, 9.9], [10.284, 0.878, 12.459], [3.886, 7.398, 12.276], [6.064, 1.995, 12.399], [8.665, 1.901, 13.199], [0.582, 1.678, 17.559], [5.084, 4.878, 13.246], [6.241, 2.42, 15.046], [2.07, 9.196, 18.904], [8.304, 2.084, 15.393]]}, "run_times": ["melt and quench of 2 cells with the learned potential PET-MAD, 64 runs (161 atoms): 2,047 to 5,762 s each on 4 vCPUs (AMD EPYC, Intel Xeon).", "r²SCAN relaxation, 128 runs (161 atoms): 95 to 1,109 s each on 16 vCPUs (AMD EPYC, Intel Xeon).", "HSE06 single point, 4 runs (161 atoms): 437 to 727 s each on 16 vCPUs (AMD EPYC, Intel Xeon)."]}